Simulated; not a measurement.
{"formula": "Rb3In(OH)6", "space_group": "R-3c", "property": "refractive index and optical absorption", "method": {"name": "r²SCAN by independent particles, moved to HSE06's gap, without excitons, local fields, phonons or spin–orbit coupling", "program": "dft", "known_error": "In our tests on 54 crystals with direct gaps over 1.2 eV, it missed the refractive index measured below the gap by 3% on average, while Abbe numbers were about a quarter too high, and absorption near the edge was often only half the measured."}, "notes": ["The remaining notes are on the crystal's structure and ground state.", "The gap in r²SCAN is typically 20 to 30% too narrow, by our tests."], "structure": {"cell": {"a": 11.394, "c": 11.565}, "sites": [["Rb", "18e", 0.3784, 0, 0.25], ["In", "6b", 0, 0, 0], ["O", "36f", 0.0136, 0.1627, 0.3896], ["H", "36f", 0.0557, 0.1559, 0.3197]], "relaxed_in": "r²SCAN", "starting_structure": "a guess, made by putting other elements into another crystal's structure, and relaxing or resizing it with learned potentials"}, "values": {"refractive_index_at_long_wavelengths": 1.57, "electronic_permittivity": 2.46, "refractive_index_at_589_nm": 1.59, "refractive_index_at_589_nm_by_polarisation": {"across c": 1.58, "along c": 1.59}, "birefringence_at_long_wavelengths": 0.014, "birefringence_at_589_nm": 0.011, "abbe_number": 50, "onset_of_direct_absorption_at_1_per_μm_eV": 5.17, "onset_above_band_gap_eV": 0.3, "onset_of_direct_absorption_at_10_per_μm_eV": 6.01, "direct_absorption_at_589_nm_per_μm": 0, "efficiency_of_an_ideal_solar_cell_0.5_μm_thick_by_direct_absorption_percent": 0.0}, "ground_state": {"method": "r²SCAN", "program": "dft", "energy_above_hull_meV_per_atom": 0, "magnetic_order": "none"}, "notes_on_the_results": {"notes": ["Every transition is moved up by 1.04 eV, which makes the least direct gap 5.02 eV, as in HSE06. The band gap in HSE06 is 4.86 eV, and without phonons nothing is absorbed between the two.", "The transition across r²SCAN's least direct gap, at Γ, is forbidden or nearly so: its Kane energy 2|p|²/m is under 0.01 eV. The first transition at that point whose mean Kane energy is 1 eV or more lies 0.14 eV higher.", "The polarisations' onsets lie close together: their spread, from where one reaches 1 per μm to where all do, is 0.08 eV.", "Up to 12 eV, the mean ε₂, smoothed by 0.1 eV, has peaks of 0.98 at 6.7 eV, 1.2 at 8.4 eV and 2.1 at 9.5 eV.", "The onsets share the error of HSE06's gap. In our tests on crystals other than halides to which it gave 4 to 6 eV, HSE06 missed 14 measured band gaps by 0.4 eV on average, nearly always too narrow, and 28 edges of absorption by as much, either way."]}, "run_times": {"this_property": ["HSE06 single point with band energies (32 atoms, 3×3×3 k-mesh, bands at 3 k-points): 35 s on 16 vCPUs (Intel Xeon).", "r²SCAN single point with independent-particle optics (32 atoms, 54 k-points, 176 bands, k·p interpolation between the k-points): 82 s on 4 vCPUs (Intel Xeon).", "r²SCAN single point with independent-particle optics (32 atoms, 54 k-points, 1 k-point for the optics, 55 empty bands): 33 s on 4 vCPUs (Intel Xeon).", "Together these used 17 vCPU-minutes."]}}